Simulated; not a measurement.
{"formula": "Sc2Cu2Ga", "space_group": "P4/mbm", "property": "orbital make-up of the electronic states", "method": {"name": "r²SCAN, with Löwdin's projections of the states", "program": "our DFT code", "known_error": "In our tests on 61 crystals, our DFT code and VASP agreed within 0.05 eV on a centre and 1 point on a share nine times in ten, but another choice of orbitals often changes a share by 10 to 60% of itself, and typically moves a centre by 0.1 eV, or by 0.3 for an early metal's d and 0.7 for a metal's p."}, "notes": ["Our DFT code projects the states on free atoms' orbitals, made orthogonal by Löwdin's method, and our own script averages over energy, so counts and shares are approximate.", "A shell's centre is the mean energy of the middle 80% of its filled states, over all its element's atoms, and its marks are the means around their 10% and 90% points. Its count includes its share of the bonds, so a formally empty shell has one too.", "Energies are from the Fermi level, and states are counted down to −12 eV, or −17 for Sc 3d, Ga 4s and Ga 4p. A shell may have gaps between its marks, so its centre is a mean and needn't be a level. Weight in a distant band can pull a mark far out, and the centre too.", "Densities of states are of both spins, and are converged to about 5%, except beside narrow peaks and in dips. Those at the Fermi level are averaged over about 0.1 eV, so beside a steep edge they take in its tail.", "The rest of the states lies in shells that aren't named, such as most elements' outer s, or in no orbital, as between the atoms. Most metals' empty p shells aren't projected on, so their neighbours' counts and shares take in part of that weight.", "The d shell of Sc is wide enough to take in part of the neighbours' states, so its weight in the filled states and at the Fermi level can be too high."], "values": {"filled_shells": {"Sc 3d": {"electrons_per_atom": 1.9, "centre_eV": -1.94, "lower_mark_eV": -4.8, "upper_mark_eV": -0.2}, "Cu 3d": {"electrons_per_atom": 9.7, "centre_eV": -3.6, "lower_mark_eV": -4.2, "upper_mark_eV": -2.9}, "Ga 4s": {"electrons_per_atom": 1.3, "centre_eV": -6.4, "lower_mark_eV": -8.0, "upper_mark_eV": -2.5}, "Ga 4p": {"electrons_per_atom": 2.8, "centre_eV": -2.41, "lower_mark_eV": -5.3, "upper_mark_eV": -0.5}}, "states_at_the_fermi_level_per_eV_per_atom": 0.7, "mean_states_per_eV_per_atom_in_ranges_from_the_fermi_level": {"−1.5 to 0 eV": 0.56, "−0.3 to 0 eV": 0.75, "0 to 0.3 eV": 0.65, "0 to 1.5 eV": 0.63}, "shares_at_the_fermi_level_percent": {"Sc 3d": 60, "Ga 4p": 12, "Cu 3d": 6, "Ga 4s": 1, "the rest": 22}, "states_at_the_fermi_level_per_eV_per_atom_of_its_element": {"Sc 3d": 1.04, "Cu 3d": 0.1, "Ga 4s": 0.021, "Ga 4p": 0.42}}, "structure": {"cell": {"a": 6.928, "c": 3.49}, "sites": [["Sc", "4g", 0.1725, 0.6725, 0], ["Cu", "4h", 0.3746, 0.8746, 0.5], ["Ga", "2b", 0, 0, 0.5]], "relaxed_in": "r²SCAN", "starting_structure": "a calculated one from the Alexandria database"}, "ground_state": {"method": "r²SCAN", "program": "our DFT code", "energy_above_hull_meV_per_atom": 47, "magnetic_order": "none"}, "notes_on_the_results": {"notes": ["Within 1.5 eV of the Fermi level the density of states, per eV and atom and averaged over about 0.1 eV, is highest (0.96) at +1.10 eV. It stays above half of that from +0.58 to +1.48 eV. Within 1.5 eV of the Fermi level it is lowest (0.34) at −1.25 eV."]}, "run_times": {"this_property": ["Our DFT code, r²SCAN single point with density of states (10 atoms, 250 k-points, 1,900-point k-mesh for the density of states): 18 s on 16 vCPUs (AMD EPYC)."]}}